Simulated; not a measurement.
{"formula": "Mn2TeSe3", "space_group": "Pm", "property": "band gap", "method": {"name": "HSE06, without phonons or spin–orbit coupling", "program": "dft", "known_error": "In our tests HSE06 left no gap in two magnets that are measured to have one of about 1 eV or more."}, "notes": ["The calculation keeps the crystal's symmetry, so it could miss a gap that needs orbitals or charges to order, or atoms to pair.", "The remaining notes are on the crystal's structure and ground state.", "Without a U, r²SCAN+rVV10 can turn an insulating sulfide or selenide with moments into a metal, as r²SCAN did GaV₄S₈ in our tests, though most such metals had no gap in HSE06 either.", "r²SCAN+rVV10 can give a metal moments that are too large, or that the real one lacks, and can choose the wrong order.", "r²SCAN's large moments on Mn made several metals' volumes over 5% too large in our tests."], "structure": {"cell": {"a": 6.346, "b": 3.644, "c": 5.757, "beta": 89.88}, "sites": [["Mn", "1a", 0, 0, 0], ["Mn", "1b", 0.4793, 0.5, 0.0057], ["Te", "1a", 0.6567, 0, 0.7233], ["Se", "1a", 0.3244, 0, 0.2478], ["Se", "1b", 0.1588, 0.5, 0.7596], ["Se", "1b", 0.8201, 0.5, 0.2232]], "relaxed_in": "r²SCAN+rVV10", "starting_structure": "a calculated one from the Open Quantum Materials Database"}, "values": {"band_gap_eV": 0.0}, "ground_state": {"method": "r²SCAN+rVV10", "program": "dft", "energy_above_hull_meV_per_atom": 42, "band_gap_eV": 0.0, "band_gap_with_spin_orbit_eV": 0.0, "magnetic_order": "ferromagnetic"}, "notes_on_the_results": {"notes": ["Neither spin has a gap at the Fermi level in HSE06."]}, "run_times": {"this_property": ["HSE06 single point with band energies, 2 runs (6 atoms, 120 k-points, bands at 11 k-points, spin-polarised): 63 to 76 s each on 16 vCPUs (AMD EPYC).", "PBEsol+U single point, 6 runs (6 atoms, 24 k-points, spin-polarised): 9 to 11 s each on 4 vCPUs (AMD EPYC), summing to 61 s.", "PBEsol+U search for the lowest filling of the orbitals (6 atoms, 24 k-points, spin-polarised, light settings): 12 s on 4 vCPUs (AMD EPYC).", "Together these used 42 vCPU-minutes."]}}